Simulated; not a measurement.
{"material": "amorphous SiO₂/largely crystalline HfO₂ with an oxide layer of 75% Lu and 25% Ge", "family": "dipole layers between amorphous silica and largely crystalline hafnia", "design": {"dopant": "Ge", "codopant": "Lu", "share": 75}, "added_cations_1e14_per_cm2": {"Ge": 1.81, "Lu": 5.44}, "method": "Learned potentials made this structure. NEP89 quenched the two films, and PET-MAD relaxed them, and then, with every mass set to 25 u, melted the middle of the stack at 5000 K, held it at 3200 K for 4.5 ps, cooled it to 1400 K in 9 ps and then to 100 K, and relaxed it. r²SCAN at 500 eV (PAW, Γ point, dipole correction) then relaxed it for up to 12 steps, towards 0.12 eV/Å. Atoms tagged 0 stayed where the potentials put them, and those tagged 2 moved as one body. The undoped stacks' and crystalline oxides' values were calculated beforehand in the DFT code, with the same PAW files. A threshold shift is the vacuum step of a blank, which is the same stack with a layer of HfO₂, less this stack's.", "check_against_measurements": "This method missed its check: for six elements, differences between mean shifts were 0.32 V off, where 0.25 was allowed and predicting no change gives 0.44. That supports a large change's direction, and not its size. The other quantities are unchecked. No measured shift was compared for Ge. No measured shift was compared for Lu.", "limits": "There is no silicon channel, gate metal or fixed charge, and the layer was put at the interface by hand. The potentials have no explicit long-range electrostatics. PET-MAD's energies favour large dipoles more than r²SCAN's do, so it probably exaggerates differences between layers. The slab's free faces can set its gap. The melt's height is fixed by an assumed volume for each oxide, which the added thickness mostly repeats.", "note": "This is one small glass. Its step scatters from glass to glass by 0.6 to 1.2 V, depending on the layer, so only the mean of many is a prediction. A state's shares are as the DFT code divides it among the atoms, and another division would give other shares.", "zero_of_the_shifts": "The blank only adds HfO₂ to HfO₂, which should shift nothing, yet its vacuum step lies 0.26 ± 0.05 V from that of the stack with no layer, for an unknown cause. So the zero of these shifts is unsure by about that much, and those from the blank were mostly more negative than the measured ones. This layer's mean shift is negative from the blank and positive from the stack with no layer, so the calculation doesn't show which way it moves a threshold.", "threshold_shift_of_all_cells_V": {"mean": -0.256, "standard_error": 0.082, "cells": 127, "mean_from_the_stack_with_no_layer": 0.015}, "r2SCAN": {"vacuum_step_hafnia_less_silica_eV": -1.127, "slab_gap_eV": 4.129, "highest_filled_state_shares": {"Si": 0.0, "O": 0.95, "Hf": 0.05, "Ge": 0.0, "Lu": 0.0}, "lowest_empty_state_shares": {"Si": 0.03, "O": 0.56, "Hf": 0.22, "Ge": 0.09, "Lu": 0.11}, "threshold_shift_V": -0.668, "largest_force_left_eV_per_angstrom": 0.385, "dopants": {"Ge": {"effective_coordination_number": 4.67, "oxygen_bond_angstrom": 1.831, "share_of_its_oxygens_on_Si": 0.2, "share_of_its_oxygens_on_Hf": 0.7}, "Lu": {"effective_coordination_number": 5.24, "oxygen_bond_angstrom": 2.227, "share_of_its_oxygens_on_Si": 0.28, "share_of_its_oxygens_on_Hf": 0.83}}, "Si_O_Si_bridges": 43, "oxygens_on_one_Si": 10, "O_O_bonds": 0}, "structure_from_the_learned_potentials": {"cell_angstrom": [10.5, 10.5, 29.0], "elements": "Si O O Si O O Si O O O O O O O O O O O Si Si O Si O O O O Si Si O O Si O O Si Si O Si O Si Si O O O O Si Si O O O O O O O Si Si O O O Si Si Si O O Si O O O Si O O O Si O O O O Hf O O O O Hf O O O O Hf O O O O O O Hf O Hf O O Hf O O O O Hf Hf Hf Hf Hf O Hf Hf Hf Hf O Hf Hf Hf O Hf O O O O Hf O Hf O O O O O O O O O O Hf O O Hf O Hf O O O O Ge O Lu O Lu O O O Lu O Lu Ge Lu Lu O O O O O", "tags": "001001101000110110010000100110111011001001111000011011011100100101110101111211211112112222121222212212221121211121221122111221112212122211222112111111111111111111111", "positions_angstrom": [[9.808, 4.388, 6.136], [6.827, 3.411, 7.93], [0.45, 8.785, 13.965], [0.954, 9.727, 6.584], [6.502, 7.398, 5.588], [4.803, 6.758, 10.102], [3.003, 4.495, 9.294], [2.878, 5.903, 8.492], [8.541, 7.487, 9.938], [0.759, 0.532, 5.598], [5.803, 4.938, 6.14], [9.678, 7.114, 7.591], [9.664, 7.025, 12.318], [4.177, 0.816, 11.625], [9.866, 4.404, 7.751], [3.022, 8.374, 9.265], [9.334, 1.474, 12.103], [4.779, 7.23, 7.425], [6.358, 0.833, 6.572], [8.564, 0.267, 11.277], [8.28, 4.0, 5.742], [10.03, 7.358, 6.028], [0.396, 3.266, 5.643], [7.738, 0.859, 7.47], [6.356, 4.396, 10.44], [0.888, 8.255, 5.902], [6.811, 3.658, 6.333], [9.54, 8.422, 13.224], [2.175, 9.783, 11.304], [4.859, 0.7, 7.288], [0.015, 4.224, 9.23], [2.751, 7.251, 11.672], [5.633, 2.579, 12.591], [3.263, 0.778, 7.722], [5.856, 3.443, 9.25], [3.271, 4.793, 10.886], [3.914, 7.117, 8.768], [10.159, 9.804, 7.606], [5.665, 1.441, 11.42], [6.037, 6.415, 6.783], [4.265, 3.652, 8.749], [0.392, 3.473, 12.817], [5.87, 1.933, 9.905], [1.577, 3.803, 9.077], [3.953, 6.19, 11.394], [0.844, 1.93, 6.448], [7.196, 6.24, 7.941], [6.655, 10.052, 5.59], [10.175, 5.834, 5.462], [1.515, 1.698, 11.304], [10.312, 5.567, 10.11], [2.39, 1.992, 7.011], [0.598, 8.014, 10.311], [2.733, 0.726, 10.868], [7.415, 8.677, 5.985], [9.123, 9.472, 12.02], [9.956, 3.083, 10.256], [3.078, 0.913, 9.313], [9.21, 0.554, 8.117], [8.287, 7.394, 8.36], [0.106, 2.464, 11.617], [6.299, 2.237, 5.727], [8.869, 8.301, 5.34], [2.131, 8.335, 10.633], [10.222, 1.77, 7.648], [8.228, 3.595, 13.469], [6.981, 0.467, 11.7], [9.907, 7.001, 10.707], [7.6, 8.695, 7.627], [8.941, 0.354, 9.716], [2.43, 9.941, 7.252], [8.755, 4.484, 14.737], [4.445, 4.986, 18.216], [7.7, 7.849, 18.264], [7.057, 2.788, 18.581], [6.318, 8.933, 23.648], [4.641, 6.198, 14.926], [6.026, 6.344, 16.331], [2.82, 8.936, 23.65], [9.857, 0.069, 20.0], [9.825, 7.676, 19.66], [4.457, 2.464, 14.549], [9.818, 5.129, 19.974], [4.564, 6.53, 21.646], [8.423, 3.323, 15.933], [2.222, 2.789, 18.855], [4.563, 2.532, 23.222], [9.816, 6.494, 23.607], [1.066, 9.255, 21.837], [2.816, 3.681, 23.66], [1.566, 7.725, 18.307], [6.314, 1.24, 23.593], [5.506, 4.284, 14.597], [2.817, 10.37, 22.117], [1.058, 1.285, 21.637], [6.318, 10.371, 22.12], [4.562, 1.28, 21.636], [0.93, 10.408, 17.834], [9.818, 10.374, 22.123], [9.818, 8.938, 23.655], [4.636, 8.134, 14.513], [4.567, 9.253, 21.831], [8.067, 1.284, 21.641], [4.568, 7.786, 23.227], [9.897, 3.871, 17.517], [7.802, 7.5, 16.029], [1.064, 2.532, 23.227], [0.934, 6.343, 19.584], [6.311, 3.681, 23.65], [9.719, 9.212, 18.322], [8.186, 6.344, 19.477], [4.955, 9.876, 15.364], [8.069, 7.787, 23.228], [6.244, 5.735, 19.92], [6.314, 5.121, 22.126], [2.815, 5.122, 22.132], [2.843, 9.279, 18.195], [10.466, 1.524, 14.675], [1.067, 7.789, 23.232], [9.814, 1.242, 23.598], [4.416, 7.898, 18.926], [2.839, 5.673, 20.025], [9.879, 2.412, 18.823], [9.816, 5.124, 22.133], [8.07, 6.533, 21.645], [1.104, 1.276, 19.468], [6.626, 9.099, 16.214], [4.444, 10.136, 17.315], [8.067, 4.007, 21.84], [8.07, 9.255, 21.835], [8.221, 10.486, 17.965], [2.817, 6.494, 23.603], [6.127, 1.07, 14.824], [2.812, 1.239, 23.588], [1.066, 4.008, 21.845], [6.32, 6.491, 23.598], [7.998, 1.351, 19.463], [8.36, 5.258, 17.728], [4.562, 4.004, 21.835], [8.065, 2.535, 23.227], [9.814, 3.684, 23.659], [2.811, 3.952, 17.376], [9.772, 7.974, 16.655], [1.062, 6.535, 21.649], [2.599, 10.397, 19.869], [2.943, 5.73, 15.872], [4.512, 6.222, 19.55], [2.623, 3.182, 14.236], [6.252, 4.172, 17.215], [1.103, 3.085, 16.42], [6.482, 4.518, 12.519], [2.369, 8.851, 16.178], [8.349, 8.461, 14.298], [10.358, 4.702, 15.016], [1.423, 10.353, 15.026], [6.5, 0.074, 20.002], [8.224, 1.634, 14.33], [0.889, 3.143, 14.555], [1.227, 7.053, 16.222], [6.182, 9.34, 18.354], [0.915, 5.262, 17.786], [4.341, 2.957, 16.526], [8.006, 5.87, 14.712], [3.41, 0.594, 14.68], [4.847, 5.966, 12.713]]}, "structure_after_r2SCAN": {"cell_angstrom": [10.5, 10.5, 29.0], "elements": "Si O O Si O O Si O O O O O O O O O O O Si Si O Si O O O O Si Si O O Si O O Si Si O Si O Si Si O O O O Si Si O O O O O O O Si Si O O O Si Si Si O O Si O O O Si O O O Si O O O O Hf O O O O Hf O O O O Hf O O O O O O Hf O Hf O O Hf O O O O Hf Hf Hf Hf Hf O Hf Hf Hf Hf O Hf Hf Hf O Hf O O O O Hf O Hf O O O O O O O O O O Hf O O Hf O Hf O O O O Ge O Lu O Lu O O O Lu O Lu Ge Lu Lu O O O O O", "tags": "001001101000110110010000100110111011001001111000011011011100100101110101111211211112112222121222212212221121211121221122111221112212122211222112111111111111111111111", "positions_angstrom": [[9.808, 4.388, 6.136], [6.827, 3.411, 7.93], [0.461, 8.75, 13.957], [0.954, 9.727, 6.584], [6.502, 7.398, 5.588], [4.774, 6.726, 10.096], [2.988, 4.478, 9.252], [2.878, 5.903, 8.492], [8.561, 7.458, 9.932], [0.759, 0.532, 5.598], [5.803, 4.938, 6.14], [9.678, 7.114, 7.591], [9.806, 7.036, 12.235], [4.333, 0.651, 11.563], [9.866, 4.404, 7.751], [3.07, 8.406, 9.248], [9.572, 1.441, 12.057], [4.779, 7.23, 7.425], [6.358, 0.833, 6.572], [8.682, 0.327, 11.276], [8.28, 4.0, 5.742], [10.03, 7.358, 6.028], [0.396, 3.266, 5.643], [7.738, 0.859, 7.47], [6.351, 4.43, 10.398], [0.888, 8.255, 5.902], [6.811, 3.658, 6.333], [9.597, 8.426, 13.109], [2.173, 9.796, 11.278], [4.859, 0.7, 7.288], [0.059, 4.214, 9.199], [2.676, 7.234, 11.612], [5.529, 2.661, 12.502], [3.263, 0.778, 7.722], [5.857, 3.446, 9.243], [3.176, 4.764, 10.851], [3.914, 7.117, 8.768], [10.159, 9.804, 7.606], [5.732, 1.471, 11.418], [6.037, 6.415, 6.783], [4.265, 3.652, 8.749], [0.565, 3.502, 12.775], [5.913, 1.937, 9.892], [1.596, 3.771, 8.953], [3.862, 6.16, 11.334], [0.844, 1.93, 6.448], [7.196, 6.24, 7.941], [6.655, 10.052, 5.59], [10.175, 5.834, 5.462], [1.731, 1.77, 11.322], [10.392, 5.565, 10.068], [2.39, 1.992, 7.011], [0.614, 8.054, 10.161], [2.851, 0.695, 10.869], [7.415, 8.677, 5.985], [9.225, 9.477, 11.907], [10.076, 3.069, 10.249], [3.127, 0.905, 9.308], [9.21, 0.554, 8.117], [8.287, 7.394, 8.36], [0.278, 2.474, 11.594], [6.299, 2.237, 5.727], [8.869, 8.301, 5.34], [2.128, 8.361, 10.576], [10.222, 1.77, 7.648], [8.252, 3.545, 13.25], [7.139, 0.651, 11.8], [9.977, 7.009, 10.625], [7.6, 8.695, 7.627], [8.93, 0.385, 9.698], [2.43, 9.941, 7.252], [8.696, 4.551, 14.478], [4.327, 5.118, 17.766], [7.691, 8.15, 17.952], [7.531, 3.193, 18.149], [6.295, 9.069, 23.189], [4.572, 6.292, 14.7], [5.942, 6.479, 16.106], [2.796, 9.072, 23.191], [9.831, 0.154, 19.54], [9.793, 7.819, 19.274], [4.446, 2.487, 14.481], [9.716, 5.246, 19.444], [4.541, 6.666, 21.186], [8.342, 3.46, 15.704], [2.319, 2.888, 18.499], [4.54, 2.668, 22.763], [9.793, 6.63, 23.148], [1.043, 9.391, 21.378], [2.793, 3.817, 23.2], [1.466, 7.934, 17.883], [6.291, 1.375, 23.134], [5.462, 4.329, 14.539], [2.794, 10.506, 21.657], [1.035, 1.42, 21.178], [6.295, 10.506, 21.661], [4.539, 1.416, 21.177], [0.95, 10.563, 17.302], [9.794, 10.51, 21.664], [9.795, 9.074, 23.195], [4.618, 8.15, 14.077], [4.544, 9.389, 21.372], [8.044, 1.419, 21.181], [4.545, 7.922, 22.767], [9.635, 4.076, 17.484], [7.731, 7.515, 15.76], [1.041, 2.668, 22.768], [0.893, 6.502, 19.105], [6.288, 3.817, 23.19], [9.691, 9.337, 17.909], [8.128, 6.573, 19.062], [4.752, 9.853, 15.03], [8.046, 7.922, 22.768], [6.197, 5.847, 19.424], [6.291, 5.257, 21.667], [2.792, 5.258, 21.673], [2.877, 9.358, 17.845], [10.357, 1.59, 14.576], [1.044, 7.924, 22.773], [9.791, 1.378, 23.138], [4.398, 8.036, 18.506], [2.791, 5.852, 19.588], [9.954, 2.585, 18.763], [9.793, 5.26, 21.674], [8.046, 6.668, 21.186], [1.143, 1.426, 19.002], [6.501, 9.125, 15.827], [4.404, 10.343, 16.981], [8.044, 4.142, 21.38], [8.047, 9.391, 21.375], [8.248, 10.731, 17.455], [2.794, 6.629, 23.144], [5.987, 1.091, 14.655], [2.789, 1.375, 23.128], [1.042, 4.144, 21.386], [6.296, 6.626, 23.138], [8.102, 1.51, 19.042], [8.277, 5.695, 17.2], [4.539, 4.139, 21.375], [8.041, 2.671, 22.768], [9.791, 3.819, 23.2], [2.698, 3.996, 16.903], [9.715, 8.06, 16.318], [1.039, 6.671, 21.19], [2.575, 10.494, 19.462], [2.841, 5.856, 15.527], [4.462, 6.342, 19.087], [2.509, 3.293, 14.661], [6.179, 4.356, 16.858], [0.707, 3.17, 16.403], [6.494, 4.585, 12.481], [2.57, 8.914, 15.797], [8.313, 8.429, 14.049], [10.27, 4.878, 14.734], [1.337, 10.498, 15.002], [6.51, 0.338, 19.542], [8.141, 1.668, 14.293], [0.732, 3.237, 14.558], [1.167, 7.208, 15.754], [6.166, 9.599, 17.923], [0.835, 5.428, 17.396], [4.414, 2.947, 16.42], [7.798, 5.857, 14.306], [3.288, 0.721, 14.411], [4.763, 5.902, 12.622]]}, "run_times": ["melt and quench of 2 cells with the learned potential PET-MAD, 64 runs (165 atoms): 2,014 to 6,081 s each on 4 vCPUs (AMD EPYC, Intel Xeon).", "r²SCAN relaxation, 128 runs (165 atoms): 111 to 1,196 s each on 16 vCPUs (AMD EPYC, Intel Xeon).", "HSE06 single point, 4 runs (165 atoms): 721 to 975 s each on 16 vCPUs (AMD EPYC, Intel Xeon)."]}